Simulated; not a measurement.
{"formula": "KNbF6", "space_group": "P4_2/mcm", "property": "Seebeck coefficient against doping and temperature", "of": {"carriers": "electrons"}, "method": {"name": "Boltzmann equation at a constant relaxation time, on r²SCAN's bands with spin–orbit coupling", "program": "The DFT code and BoltzTraP2 26.3.1", "known_error": "In our only tests with gaps over 1 eV in r²SCAN, on three oxides and TiCoSb, whose gaps reach 2.2 eV, it fell short of all 14 measured coefficients, typically by a third. Our checks add no k-points between the lines that a note describes, so a value can occasionally be off by several times what they show, above all where many bands cross near an edge, as in a supercell."}, "notes": ["Each mass is that of one parabolic band with as many electrons and the same conductivity or Seebeck coefficient.", "The values without an axis are for grains of all orientations side by side.", "While one sign of carrier conducts, the coefficient depends on how the relaxation time changes with energy, and not on its length. The second set of values has scattering in proportion to the density of states, which in doped crystals missed measurements by more, nearly always falling short, and sometimes had the wrong sign.", "Doping only moves the Fermi level in the static crystal's bands, which is crude at 10²¹ per cm³. Phonon drag and polarons are left out, and whether the crystal can be so doped or so heated isn't calculated.", "The remaining notes are on the crystal's structure and ground state.", "The gap of a halide in r²SCAN is typically 25 to 35% too narrow, by our tests."], "caution": "Some of these results are doubtful; see the notes after them.", "values": {"net_doping_per_cm3": [1e+18, 1e+19, 1e+20, 1e+21], "seebeck_coefficient_microvolt_per_K": {"300 K": [-853, -654, -456, -255], "600 K": [-876, -677, -479, -278], "900 K": [-887, -689, -490, -290]}, "seebeck_coefficient_with_scattering_by_density_of_states_microvolt_per_K": {"300 K": [-851, -652, -454, -253], "600 K": [-874, -675, -477, -276], "900 K": [-885, -687, -488, -288]}, "seebeck_coefficient_by_axis_microvolt_per_K": {"a": {"300 K": [-844, -645, -446, -246], "600 K": [-867, -669, -470, -269], "900 K": [-879, -681, -482, -281]}, "c": {"300 K": [-888, -690, -491, -290], "600 K": [null, null, null, null], "900 K": [null, null, null, null]}}, "conductivity_over_relaxation_time_1e18_per_ohm_m_s": {"300 K": [0.0004, 0.004, 0.04, 0.38], "600 K": [0.0002, 0.002, 0.02, 0.19], "900 K": [0.00013, 0.0013, 0.013, 0.12]}, "conductivity_over_relaxation_time_by_axis_1e18_per_ohm_m_s": {"a": {"300 K": [0.00048, 0.0048, 0.048, 0.45], "600 K": [0.00022, 0.0022, 0.022, 0.21], "900 K": [0.00014, 0.0014, 0.014, 0.13]}, "c": {"300 K": [0.00024, 0.0024, 0.024, 0.24], "600 K": [null, null, null, null], "900 K": [null, null, null, null]}}, "fermi_level_above_the_conduction_band_bottom_eV": {"300 K": [-0.22, -0.17, -0.11, -0.04], "600 K": [-0.48, -0.37, -0.25, -0.12], "900 K": [-0.75, -0.57, -0.39, -0.21]}, "conductivity_mass_in_electron_masses": {"300 K": [71, 71, 71, 74], "600 K": [140, 140, 140, 150], "900 K": [220, 220, 220, 230]}, "seebeck_mass_in_electron_masses": {"300 K": [16, 16, 16, 15], "600 K": [9.6, 9.6, 9.6, 9.2], "900 K": [7.0, 7.0, 7.0, 6.7]}, "highest_power_factor_over_relaxation_time_1e10_W_per_m_K2_s": {"300 K": 2.5, "600 K": 1.5, "900 K": 1.0}, "doping_at_that_power_factor_per_cm3": {"300 K": 1e+21, "600 K": 1e+21, "900 K": 1e+21}, "seebeck_coefficient_at_that_power_factor_microvolt_per_K": {"300 K": -255, "600 K": -278, "900 K": -290}, "gap_of_these_bands_eV": 6.09}, "structure": {"cell": {"a": 5.262, "c": 9.673}, "sites": [["K", "2b", 0, 0, 0.25], ["Nb", "2c", 0.5, 0.5, 0], ["F", "4i", 0.2429, 0.2429, 0], ["F", "8o", 0.3181, 0.3181, 0.362]], "relaxed_in": "r²SCAN", "starting_structure": "a calculated one from the Materials Project"}, "ground_state": {"method": "r²SCAN", "program": "dft", "energy_above_hull_meV_per_atom": 0, "magnetic_order": "none"}, "notes_on_the_results": {"notes": ["The electrons are so heavy that they may hop rather than move in bands, which the calculation assumes.", "The bands have a gap of 6.09 eV, against a gap of 6.12 eV without spin–orbit coupling.", "Within 0.3 eV of their bottom, the conduction bands have minima at A (one valley), at M (one valley), at X (one valley, 0.06 eV higher), at R (one valley, 0.08 eV higher) and further off at other points. Valleys with a barrier of under 15 meV between them count as one. Where two bands cross, the interpolation can make the crossing look like a valley.", "The sums count the calculated bands' states within 1.2 eV of the band edges, with BoltzTraP2's limit on the Fermi function's argument (fd._FD_XMAX) set to 60. For the second set, our script finds the mean squared velocity at each energy in bins of 0.005 meV, on up to eight randomly shifted k-meshes.", "BoltzTraP2 interpolated the bands from 84 k-points that symmetry leaves distinct, and misses further points near the edges by about 1 meV. The crystal's lattice planes lie up to 9.7 Å apart, so each k-point near a band edge was put on a line of 12 across the zone, at right angles to those planes. As a check, the sums were repeated with lines of half as many, and with a Fourier series that is smoother from one line to the next, each time with other random shifts. That changes the given tables of Seebeck coefficients and conductivities by 5% or less, with a coefficient's size taken as at least 86 μV/K and at most 500. Any that it changes by over 5%, or doesn't give, is null, as is an axis's coefficient wherever its conductivity is. So is any mass or power factor that rests on one, or itself changes by over 10%, or whose best doping isn't settled.", "The highest power factor is sought among the dopings of 10¹⁷ to 10²¹ per cm³ that give the coefficient the carriers' own sign, and leave the Fermi level within 0.5 eV of the gap. At 300, 600 and 900 K it is still rising at one of those limits.", "The remaining notes are on the crystal's structure and ground state.", "The crystal's relaxation began in space group P-4c2 with 16 atoms in the primitive cell, and ended within 0.03 Å of the higher symmetry of space group P4_2/mcm."]}, "run_times": {"this_property": ["r²SCAN+SOC single point with band energies, 2 runs (16 atoms, 36 k-points): 14 s (bands at 24 k-points) and 17 s (bands at 40 k-points) on 16 vCPUs (AMD EPYC).", "r²SCAN+SOC single point with band energies (16 atoms, 36 k-points, bands at 66 k-points): 3.3 min on 4 vCPUs (Intel Xeon).", "BoltzTraP2, band interpolation and Boltzmann transport, 3 runs (16 atoms, 28 bands): from 34 s (48 irreducible k-points) to 40 s (84 irreducible k-points) on 4 vCPUs (AMD EPYC), summing to 1.9 min.", "BoltzTraP2, band interpolation and search for valleys (16 atoms, 28 bands, 24 irreducible k-points): 4 s on 4 vCPUs (Intel Xeon).", "Together these used 29 vCPU-minutes."]}}